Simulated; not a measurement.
{"material": "ScPd on 6H-SiC(000-1)", "family": "contacts to silicon carbide", "design": {"semiconductor": "6H-SiC", "face": "(000-1)", "contact": "ScPd"}, "name": "ScPd on 6H-SiC(000-1)", "semiconductor": "6H-SiC", "semiconductor_face": "(000-1)", "contact": "ScPd", "contact_structure": "relaxed from COD 1523179", "contact_space_group": "Pm-3m", "spin": "none, so any magnetic order is left out", "terminating_element": null, "segregated_element": null, "method": "Periodic cells of alternating semiconductor and contact, each with two interfaces and its own orientation of the contact, which takes the strain. The learned potential PET-MAD chose each cell's endings and arrangement. Our DFT code then relaxed all but the semiconductor's middle in r²SCAN (PAW, 480 eV). A barrier joins r²SCAN's Fermi level to the bulk's HSE06 band edges through the electrostatic potential in that middle, with spin–orbit coupling in the valence edge. It is the named face's, and the interface energy is the mean of that face's and the opposite one's. The interface energy is against the bulk semiconductor and the strained contact, whose strain energy is the learned potential's, at the chemical potentials given, which are in the middle of any range that is left free, and against the pure element for any added atoms. That with no reservoir has each cell at the potentials that favour it least, of those that the two crystals allow. A relaxation has settled once its forces are under 0.12 eV/Å and the next step promises under 0.03 eV, or once they are under 0.35 eV/Å and two steps have gained under 0.03 eV.", "check_against_measurements": {"summary": "This method failed its comparison with measurements on such contacts. Against 8 published barriers of cleanly laid or reacted contacts on bare 6H-SiC, it was 0.39 eV off (root mean square), and 0.18 eV too high on average. Seven more, on oxygen-covered 3C-SiC, were 0.71 eV too low. Over all 15, the difference between two contacts was 0.51 eV off, which is worse than the 0.41 eV of predicting none, and had the right sign in only 12 of 23 pairs that differ by 0.2 eV or more. Most compounds, and interface energies, are unchecked. The calculated gaps are 0.11 to 0.14 eV under the measured ones in Hara's thesis (Kyoto University). So these values are this method's, and aren't known to be a real contact's.", "properties": {}}, "notes": ["on this polar face the barrier is rough, as the potential's slope in the semiconductor's middle is followed in a straight line to the face", "every interface is clean and at 0 K; the search lets the outer 3 to 4 Å of each crystal mix, which for a reactive metal can take up most or all of the contact, as that may be only 11 Å thick", "the search is short and can miss the lowest arrangement, and the barriers have no image lowering or band bending", "the k-mesh is shifted to leave out the zone's centre, so states at a band's very edge aren't sampled; a negative barrier means that the Fermi level lies in the band, and its size is rough", "VASP supplied the band edges' small steps from the k-mesh to the true extrema, and the spin–orbit shift", "the search could add or remove outer atoms, so the element that meets the contact needn't be the one that usually ends this face"], "electron_barrier_eV": 1.64, "hole_barrier_eV": 1.27, "hse06_band_gap_eV": 2.91, "interface_energy_J_per_m2": 1.53, "interface_energy_with_no_reservoir_J_per_m2": 1.89, "values_are": "means over the cells", "cells_without_a_result": 0, "barrier_standard_error_eV": 0.44, "barrier_standard_error_is": "from these cells' scatter", "chemical_potentials_against_the_elements_eV": {"Si": -0.36, "C": -0.36, "Sc": -0.93, "Pd": -0.93}, "cells": [{"contact_face": "(111)", "contact_strains_percent": [-0.9, -0.9], "area_angstrom2": 73.8, "formula": "C72Pd28Sc27Si80", "electron_barrier_eV": 2.07, "hole_barrier_eV": 0.84, "interface_energy_J_per_m2": 1.56, "rough_electron_barrier_at_the_opposite_face_eV": 1.18, "k_mesh": [4, 4, 1], "largest_force_eV_per_angstrom": 0.063, "relaxation_settled": true, "thickest_mixed_layer_angstrom": 0.3, "contact_atoms": 55, "contact_atoms_over_3.6_angstrom_from_the_semiconductors": 35, "structure_from_the_learned_potential": {"lattice_angstrom": [[9.23, 0.0, 0.0], [4.615, 7.993, 0.0], [3.018, 2.635, 35.631]], "species": ["Sc", "Sc", "Sc", "Sc", "Pd", "Pd", "Pd", "Pd", "Sc", "Sc", "Sc", "Sc", "Pd", "Pd", "Pd", "Si", "Si", "Pd", "Si", "Si", "Si", "Si", "Si", "Si", "Si", "Si", "Si", "C", "C", "C", "C", "C", "C", "C", "C", "C", "Si", "Si", "Si", "Si", "Si", "Si", "Si", "Si", "Si", "C", "C", "C", "C", "C", "C", "C", "C", "C", "Si", "Si", "Si", "Si", "Si", "Si", "Si", "Si", "Si", "C", "C", "C", "C", "C", "C", "C", "C", "C", "Si", "Si", "Si", "Si", "Si", "Si", "Si", "Si", "Si", "C", "C", "C", "C", "C", "C", "C", "C", "C", "Si", "Si", "Si", "Si", "Si", "Si", "Si", "Si", "Si", "C", "C", "C", "C", "C", "C", "C", "C", "C", "Si", "Si", "Si", "Si", "Si", "Si", "Si", "Si", "Si", "C", "C", "C", "C", "C", "C", "C", "C", "C", "Si", "Si", "Si", "Si", "Si", "Si", "Si", "Si", "Si", "C", "C", "C", "C", "C", "C", "C", "C", "C", "Si", "Si", "Si", "Si", "Si", "Si", "Si", "Si", "Si", "C", "C", "C", "C", "C", "C", "C", "C", "C", "Si", "Si", "Si", "Si", "Si", "Si", "Sc", "Sc", "Sc", "Pd", "Pd", "Pd", "Pd", "Sc", "Sc", "Sc", "Sc", "Pd", "Pd", "Pd", "Pd", "Sc", "Sc", "Sc", "Sc", "Pd", "Pd", "Pd", "Pd", "Sc", "Sc", "Sc", "Sc", "Pd", "Pd", "Pd", "Pd", "Sc", "Sc", "Sc", "Sc", "Pd", "Pd", "Pd", "Pd"], "cartesian_positions_angstrom": [[5.445, 7.594, -15.613], [7.755, 3.573, -15.617], [10.003, 7.56, -15.625], [3.14, 3.584, -15.349], [5.576, 2.172, -14.878], [12.356, 6.434, -14.837], [9.991, 2.219, -14.708], [7.75, 6.251, -14.741], [5.519, 4.965, -13.48], [9.881, 4.794, -13.392], [2.936, 0.83, -13.387], [7.737, 0.919, -13.222], [9.931, 7.511, -12.84], [5.317, 7.469, -12.801], [7.584, 3.546, -12.799], [5.246, 2.179, -12.54], [12.199, 6.11, -12.515], [3.265, 3.656, -12.23], [9.227, 1.775, -10.53], [6.127, 7.123, -10.488], [7.694, 4.414, -10.49], [9.257, 7.122, -10.479], [3.097, 1.821, -10.355], [10.816, 4.441, -10.357], [6.1, 1.807, -10.359], [12.305, 7.047, -10.349], [4.61, 4.441, -10.284], [7.689, 6.219, -9.876], [7.675, 0.882, -9.868], [1.535, 0.909, -9.818], [9.244, 3.542, -9.821], [6.167, 3.57, -9.723], [4.636, 6.224, -9.717], [4.599, 0.881, -9.726], [10.751, 6.211, -9.721], [3.087, 3.562, -9.638], [7.69, 6.218, -7.934], [1.536, 0.898, -7.902], [9.237, 3.549, -7.903], [7.69, 0.889, -7.908], [6.159, 3.561, -7.845], [4.624, 6.22, -7.841], [4.609, 0.886, -7.85], [10.761, 6.216, -7.847], [3.082, 3.557, -7.785], [7.701, 2.659, -7.274], [9.228, 0.013, -7.271], [7.68, 7.986, -7.269], [9.215, 5.324, -7.268], [6.158, 0.005, -7.256], [6.167, 5.337, -7.247], [10.761, 2.662, -7.244], [12.308, 5.341, -7.22], [4.625, 2.662, -7.22], [0.0, 0.007, -5.36], [1.533, 2.662, -5.348], [3.077, 5.335, -5.334], [3.072, -0.005, -5.361], [4.621, 2.662, -5.334], [6.162, 5.334, -5.35], [6.158, 0.003, -5.354], [7.698, 2.661, -5.361], [9.223, 5.327, -5.361], [7.693, 0.889, -4.724], [9.228, 3.553, -4.724], [10.763, 6.219, -4.723], [1.538, 0.887, -4.724], [3.076, 3.552, -4.717], [4.619, 6.222, -4.722], [4.613, 0.882, -4.723], [6.161, 3.554, -4.723], [7.695, 6.218, -4.72], [7.692, 0.888, -2.831], [9.23, 3.553, -2.831], [10.768, 6.217, -2.831], [1.538, 0.888, -2.831], [3.077, 3.553, -2.831], [4.615, 6.217, -2.831], [4.615, 0.888, -2.831], [6.153, 3.553, -2.831], [7.692, 6.217, -2.831], [6.153, 1.776, -2.204], [7.692, 4.441, -2.204], [9.23, 7.105, -2.204], [9.23, 1.776, -2.204], [10.768, 4.441, -2.204], [12.307, 7.105, -2.204], [3.077, 1.776, -2.204], [4.615, 4.441, -2.204], [6.153, 7.105, -2.204], [6.153, 1.776, -0.317], [7.692, 4.441, -0.317], [9.23, 7.105, -0.317], [9.23, 1.776, -0.317], [10.768, 4.441, -0.317], [12.307, 7.105, -0.317], [3.077, 1.776, -0.317], [4.615, 4.441, -0.317], [6.153, 7.105, -0.317], [0.0, 0.0, 0.307], [1.538, 2.664, 0.307], [3.077, 5.329, 0.307], [3.077, 0.0, 0.307], [4.615, 2.664, 0.307], [6.153, 5.329, 0.307], [6.153, 0.0, 0.307], [7.692, 2.664, 0.307], [9.23, 5.329, 0.307], [0.0, 0.0, 2.2], [1.538, 2.664, 2.2], [3.077, 5.329, 2.2], [3.077, 0.0, 2.2], [4.615, 2.664, 2.2], [6.153, 5.329, 2.2], [6.153, 0.0, 2.2], [7.692, 2.664, 2.2], [9.23, 5.329, 2.2], [6.153, 1.776, 2.831], [7.692, 4.441, 2.831], [9.23, 7.105, 2.831], [9.23, 1.776, 2.831], [10.768, 4.441, 2.831], [12.307, 7.105, 2.831], [3.077, 1.776, 2.831], [4.615, 4.441, 2.831], [6.153, 7.105, 2.831], [6.154, 1.767, 4.723], [7.698, 4.442, 4.723], [9.22, 7.109, 4.715], [9.242, 1.768, 4.734], [10.769, 4.426, 4.715], [12.318, 7.11, 4.715], [3.067, 1.768, 4.734], [4.61, 4.442, 4.723], [6.154, 7.116, 4.734], [7.698, 0.89, 5.355], [9.229, 3.544, 5.354], [10.769, 6.214, 5.281], [1.539, 0.886, 5.394], [3.079, 3.543, 5.354], [4.622, 6.218, 5.355], [4.61, 0.89, 5.355], [6.154, 3.55, 5.327], [7.686, 6.217, 5.355], [10.767, 6.213, 7.134], [6.152, 3.55, 7.197], [9.254, 3.528, 7.261], [4.62, 6.246, 7.262], [4.583, 0.873, 7.262], [3.052, 3.528, 7.261], [7.685, 6.247, 7.262], [7.721, 0.873, 7.262], [1.537, 0.885, 7.358], [3.068, 5.329, 7.763], [6.152, -0.013, 7.764], [9.236, 5.329, 7.765], [4.626, 2.667, 7.871], [7.679, 2.667, 7.871], [6.153, 5.313, 7.872], [10.767, 2.672, 7.93], [13.834, 7.985, 7.932], [7.698, 7.985, 7.932], [12.014, 5.497, 9.617], [9.532, 5.494, 9.617], [10.777, 7.646, 9.618], [4.924, 2.835, 9.756], [6.156, 4.973, 9.759], [7.385, 2.837, 9.756], [10.775, 3.045, 10.16], [8.03, 7.792, 10.164], [13.52, 7.792, 10.166], [8.634, 2.113, 11.664], [3.674, 2.109, 11.664], [6.156, 6.404, 11.68], [10.774, 6.212, 11.81], [3.968, 4.804, 12.013], [6.155, 1.021, 12.01], [8.343, 4.808, 12.01], [1.54, 0.88, 12.751], [10.768, 3.6, 13.294], [13.035, 7.516, 13.315], [8.504, 7.515, 13.311], [6.148, 3.552, 13.518], [8.422, 2.224, 14.364], [10.774, 6.219, 14.315], [3.88, 2.226, 14.36], [6.147, 6.172, 14.395], [1.524, 0.867, 15.448], [3.827, 4.876, 15.144], [6.15, 0.875, 15.18], [8.479, 4.885, 15.083], [6.135, 3.557, 16.275], [8.471, 7.529, 16.204], [10.768, 3.568, 16.196], [13.051, 7.514, 16.231], [8.442, 2.191, 17.187], [10.765, 6.206, 17.202], [3.82, 2.22, 17.195], [6.13, 6.231, 17.349], [3.854, 4.893, 18.16], [1.532, 0.864, 18.138], [8.436, 4.891, 18.05], [6.135, 0.877, 18.121], [6.138, 3.622, 19.247], [8.428, 7.528, 19.222], [10.75, 3.554, 19.055], [13.11, 7.512, 19.272]]}, "structure_relaxed_in_r2scan": {"lattice_angstrom": [[9.23, 0.0, 0.0], [4.615, 7.993, 0.0], [3.044, 2.647, 35.624]], "species": ["Sc", "Sc", "Sc", "Sc", "Pd", "Pd", "Pd", "Pd", "Sc", "Sc", "Sc", "Sc", "Pd", "Pd", "Pd", "Si", "Si", "Pd", "Si", "Si", "Si", "Si", "Si", "Si", "Si", "Si", "Si", "C", "C", "C", "C", "C", "C", "C", "C", "C", "Si", "Si", "Si", "Si", "Si", "Si", "Si", "Si", "Si", "C", "C", "C", "C", "C", "C", "C", "C", "C", "Si", "Si", "Si", "Si", "Si", "Si", "Si", "Si", "Si", "C", "C", "C", "C", "C", "C", "C", "C", "C", "Si", "Si", "Si", "Si", "Si", "Si", "Si", "Si", "Si", "C", "C", "C", "C", "C", "C", "C", "C", "C", "Si", "Si", "Si", "Si", "Si", "Si", "Si", "Si", "Si", "C", "C", "C", "C", "C", "C", "C", "C", "C", "Si", "Si", "Si", "Si", "Si", "Si", "Si", "Si", "Si", "C", "C", "C", "C", "C", "C", "C", "C", "C", "Si", "Si", "Si", "Si", "Si", "Si", "Si", "Si", "Si", "C", "C", "C", "C", "C", "C", "C", "C", "C", "Si", "Si", "Si", "Si", "Si", "Si", "Si", "Si", "Si", "C", "C", "C", "C", "C", "C", "C", "C", "C", "Si", "Si", "Si", "Si", "Si", "Si", "Sc", "Sc", "Sc", "Pd", "Pd", "Pd", "Pd", "Sc", "Sc", "Sc", "Sc", "Pd", "Pd", "Pd", "Pd", "Sc", "Sc", "Sc", "Sc", "Pd", "Pd", "Pd", "Pd", "Sc", "Sc", "Sc", "Sc", "Pd", "Pd", "Pd", "Pd", "Sc", "Sc", "Sc", "Sc", "Pd", "Pd", "Pd", "Pd"], "cartesian_positions_angstrom": [[5.421, 7.589, -15.621], [7.734, 3.568, -15.621], [9.967, 7.549, -15.61], [3.129, 3.585, -15.317], [5.597, 2.122, -14.838], [12.319, 6.51, -14.79], [10.017, 2.234, -14.613], [7.723, 6.24, -14.715], [5.532, 4.985, -13.472], [9.852, 4.797, -13.328], [2.925, 0.818, -13.324], [7.777, 0.952, -13.221], [10.014, 7.56, -12.828], [5.314, 7.476, -12.797], [7.565, 3.547, -12.806], [5.254, 2.216, -12.54], [12.225, 6.106, -12.516], [3.252, 3.654, -12.247], [9.221, 1.761, -10.549], [6.137, 7.122, -10.506], [7.7, 4.417, -10.51], [9.258, 7.121, -10.492], [3.09, 1.82, -10.354], [10.814, 4.43, -10.353], [6.105, 1.799, -10.36], [12.304, 7.052, -10.354], [4.615, 4.44, -10.287], [7.693, 6.217, -9.887], [7.673, 0.878, -9.848], [1.532, 0.906, -9.819], [9.243, 3.532, -9.827], [6.17, 3.566, -9.73], [4.636, 6.223, -9.726], [4.598, 0.882, -9.734], [10.754, 6.205, -9.732], [3.09, 3.56, -9.635], [7.691, 6.216, -7.94], [1.537, 0.897, -7.902], [9.238, 3.544, -7.905], [7.686, 0.884, -7.907], [6.161, 3.56, -7.852], [4.626, 6.219, -7.85], [4.606, 0.882, -7.858], [10.758, 6.211, -7.856], [3.084, 3.556, -7.782], [7.7, 2.656, -7.27], [9.227, 0.011, -7.269], [7.68, 7.984, -7.269], [9.216, 5.321, -7.27], [6.153, -0.001, -7.253], [6.166, 5.335, -7.247], [10.763, 2.661, -7.239], [12.308, 5.341, -7.221], [4.627, 2.659, -7.22], [-0.001, 0.006, -5.36], [1.532, 2.661, -5.346], [3.077, 5.336, -5.336], [3.071, -0.006, -5.363], [4.621, 2.661, -5.336], [6.161, 5.333, -5.352], [6.155, 0.0, -5.354], [7.697, 2.66, -5.36], [9.222, 5.326, -5.363], [7.692, 0.888, -4.726], [9.228, 3.553, -4.725], [10.762, 6.217, -4.725], [1.538, 0.886, -4.726], [3.076, 3.552, -4.72], [4.619, 6.222, -4.724], [4.613, 0.883, -4.725], [6.16, 3.553, -4.724], [7.694, 6.218, -4.723], [7.692, 0.888, -2.831], [9.23, 3.553, -2.831], [10.768, 6.217, -2.831], [1.538, 0.888, -2.831], [3.077, 3.553, -2.831], [4.615, 6.217, -2.831], [4.615, 0.888, -2.831], [6.153, 3.553, -2.831], [7.692, 6.217, -2.831], [6.153, 1.776, -2.204], [7.692, 4.441, -2.204], [9.23, 7.105, -2.204], [9.23, 1.776, -2.204], [10.768, 4.441, -2.204], [12.307, 7.105, -2.204], [3.077, 1.776, -2.204], [4.615, 4.441, -2.204], [6.153, 7.105, -2.204], [6.153, 1.776, -0.317], [7.692, 4.441, -0.317], [9.23, 7.105, -0.317], [9.23, 1.776, -0.317], [10.768, 4.441, -0.317], [12.307, 7.105, -0.317], [3.077, 1.776, -0.317], [4.615, 4.441, -0.317], [6.153, 7.105, -0.317], [0.0, 0.0, 0.307], [1.538, 2.664, 0.307], [3.077, 5.329, 0.307], [3.077, 0.0, 0.307], [4.615, 2.664, 0.307], [6.153, 5.329, 0.307], [6.153, 0.0, 0.307], [7.692, 2.664, 0.307], [9.23, 5.329, 0.307], [0.0, 0.0, 2.2], [1.538, 2.664, 2.2], [3.077, 5.329, 2.2], [3.077, 0.0, 2.2], [4.615, 2.664, 2.2], [6.153, 5.329, 2.2], [6.153, 0.0, 2.2], [7.692, 2.664, 2.2], [9.23, 5.329, 2.2], [6.153, 1.776, 2.831], [7.692, 4.441, 2.831], [9.23, 7.105, 2.831], [9.23, 1.776, 2.831], [10.768, 4.441, 2.831], [12.307, 7.105, 2.831], [3.077, 1.776, 2.831], [4.615, 4.441, 2.831], [6.153, 7.105, 2.831], [6.153, 1.77, 4.726], [7.696, 4.443, 4.725], [9.216, 7.111, 4.714], [9.24, 1.769, 4.733], [10.768, 4.424, 4.714], [12.319, 7.112, 4.715], [3.066, 1.769, 4.733], [4.61, 4.442, 4.725], [6.153, 7.116, 4.733], [7.696, 0.893, 5.355], [9.226, 3.544, 5.354], [10.768, 6.215, 5.274], [1.538, 0.886, 5.387], [3.078, 3.544, 5.353], [4.622, 6.217, 5.355], [4.609, 0.892, 5.354], [6.153, 3.552, 5.33], [7.683, 6.217, 5.355], [10.768, 6.214, 7.116], [6.153, 3.551, 7.198], [9.253, 3.528, 7.259], [4.622, 6.245, 7.26], [4.584, 0.876, 7.258], [3.053, 3.528, 7.257], [7.685, 6.246, 7.26], [7.722, 0.877, 7.261], [1.538, 0.885, 7.345], [3.061, 5.333, 7.765], [6.153, -0.02, 7.765], [9.245, 5.334, 7.766], [4.628, 2.669, 7.882], [7.677, 2.67, 7.884], [6.153, 5.312, 7.884], [10.768, 2.67, 7.92], [13.837, 7.986, 7.925], [7.698, 7.987, 7.923], [12.012, 5.494, 9.612], [9.536, 5.497, 9.613], [10.774, 7.645, 9.611], [4.923, 2.839, 9.761], [6.15, 4.968, 9.766], [7.382, 2.841, 9.765], [10.771, 3.028, 10.129], [8.019, 7.798, 10.132], [13.529, 7.794, 10.138], [8.669, 2.096, 11.654], [3.645, 2.095, 11.653], [6.162, 6.44, 11.674], [10.791, 6.225, 11.808], [4.013, 4.781, 11.937], [6.151, 1.079, 11.92], [8.31, 4.791, 11.938], [1.549, 0.884, 12.783], [10.767, 3.604, 13.27], [13.044, 7.516, 13.295], [8.512, 7.516, 13.284], [6.146, 3.55, 13.486], [8.404, 2.216, 14.354], [10.787, 6.234, 14.294], [3.887, 2.229, 14.345], [6.142, 6.169, 14.392], [1.506, 0.857, 15.492], [3.831, 4.866, 15.171], [6.14, 0.889, 15.246], [8.483, 4.881, 15.048], [6.132, 3.569, 16.264], [8.466, 7.509, 16.188], [10.755, 3.58, 16.183], [13.044, 7.499, 16.257], [8.406, 2.176, 17.155], [10.763, 6.201, 17.176], [3.817, 2.215, 17.147], [6.128, 6.233, 17.33], [3.857, 4.89, 18.185], [1.529, 0.868, 18.156], [8.436, 4.888, 18.046], [6.117, 0.875, 18.119], [6.148, 3.658, 19.272], [8.404, 7.51, 19.226], [10.752, 3.562, 19.058], [13.141, 7.503, 19.3]]}}, {"contact_face": "(111)", "contact_strains_percent": [0.9, 0.9], "area_angstrom2": 57.4, "formula": "C57Pd19Sc19Si63", "electron_barrier_eV": 1.2, "hole_barrier_eV": 1.71, "interface_energy_J_per_m2": 1.51, "rough_electron_barrier_at_the_opposite_face_eV": 1.06, "k_mesh": [4, 4, 1], "largest_force_eV_per_angstrom": 0.114, "relaxation_settled": true, "thickest_mixed_layer_angstrom": 1.2, "contact_atoms": 38, "contact_atoms_over_3.6_angstrom_from_the_semiconductors": 20, "structure_from_the_learned_potential": {"lattice_angstrom": [[6.153, 5.329, 0.0], [-7.692, 2.664, 0.0], [-4.154, -1.752, 34.41]], "species": ["Sc", "Sc", "Sc", "Pd", "Pd", "Pd", "Sc", "Sc", "Sc", "C", "Pd", "Pd", "Si", "Si", "Si", "Si", "Si", "Si", "Si", "C", "C", "C", "C", "C", "C", "C", "Si", "Si", "Si", "Si", "Si", "Si", "Si", "C", "C", "C", "C", "C", "C", "C", "Si", "Si", "Si", "Si", "Si", "Si", "Si", "C", "C", "C", "C", "C", "C", "C", "Si", "Si", "Si", "Si", "Si", "Si", "Si", "C", "C", "C", "C", "C", "C", "C", "Si", "Si", "Si", "Si", "Si", "Si", "Si", "C", "C", "C", "C", "C", "C", "C", "Si", "Si", "Si", "Si", "Si", "Si", "Si", "C", "C", "C", "C", "C", "C", "C", "Si", "Si", "Si", "Si", "Si", "Si", "Si", "C", "C", "C", "C", "C", "C", "C", "Si", "Si", "Si", "Si", "Si", "Si", "Si", "C", "C", "C", "C", "C", "C", "C", "Si", "Si", "Si", "Si", "Si", "Si", "Sc", "Pd", "Pd", "Si", "Sc", "Sc", "Sc", "Pd", "Pd", "Pd", "Sc", "Sc", "Sc", "Pd", "Pd", "Pd", "Sc", "Sc", "Sc", "Pd", "Pd", "Pd", "Sc", "Sc", "Sc", "Pd", "Pd", "Pd"], "cartesian_positions_angstrom": [[-1.517, 2.648, -14.844], [3.092, 3.546, -14.808], [0.001, 7.107, -14.661], [0.578, 4.074, -13.836], [4.783, 5.459, -13.811], [-3.801, 3.772, -13.825], [1.245, 1.359, -12.688], [-1.79, 5.73, -12.684], [2.076, 6.232, -12.662], [-0.003, 7.111, -12.463], [-1.534, 2.667, -12.256], [3.079, 3.544, -12.225], [-0.002, 7.109, -10.591], [4.543, 4.447, -10.39], [1.571, 4.376, -10.386], [-4.577, 4.503, -10.384], [-1.521, 4.333, -10.36], [-0.105, 1.82, -10.364], [-2.987, 1.852, -10.36], [-6.168, 3.565, -9.906], [1.553, 6.227, -9.91], [-1.54, 6.204, -9.905], [-3.097, 3.582, -9.685], [0.032, 3.56, -9.685], [-1.549, 0.861, -9.688], [3.077, 3.556, -9.628], [-6.159, 3.557, -7.928], [1.544, 6.224, -7.931], [-1.537, 6.212, -7.929], [-3.081, 3.565, -7.826], [-1.545, 0.88, -7.828], [0.012, 3.552, -7.826], [3.078, 3.554, -7.793], [-1.527, 7.983, -7.282], [0.006, 5.346, -7.283], [-4.631, 2.663, -7.282], [1.54, 2.644, -7.232], [-3.057, 5.342, -7.233], [3.057, 5.341, -7.234], [-1.538, 2.666, -7.234], [-4.623, 2.663, -5.362], [-3.065, 5.335, -5.34], [-1.538, 2.665, -5.341], [0.004, 5.339, -5.363], [0.008, -0.006, -5.363], [1.538, 2.654, -5.34], [3.069, 5.337, -5.341], [-6.155, 3.546, -4.722], [3.078, 3.553, -4.722], [-3.082, 3.552, -4.726], [-1.53, 6.219, -4.722], [-1.533, 0.884, -4.726], [0.002, 3.559, -4.726], [1.535, 6.223, -4.722], [-6.153, 3.553, -2.831], [3.077, 3.553, -2.831], [-3.077, 3.553, -2.831], [-1.538, 6.217, -2.831], [-1.538, 0.888, -2.831], [0.0, 3.553, -2.831], [1.538, 6.217, -2.831], [0.0, 1.776, -2.204], [1.538, 4.441, -2.204], [-4.615, 4.441, -2.204], [4.615, 4.441, -2.204], [-3.077, 1.776, -2.204], [-1.538, 4.441, -2.204], [0.0, 7.105, -2.204], [0.0, 1.776, -0.317], [1.538, 4.441, -0.317], [-4.615, 4.441, -0.317], [4.615, 4.441, -0.317], [-3.077, 1.776, -0.317], [-1.538, 4.441, -0.317], [0.0, 7.105, -0.317], [-4.615, 2.664, 0.307], [-3.077, 5.329, 0.307], [-1.538, 2.664, 0.307], [0.0, 5.329, 0.307], [0.0, 0.0, 0.307], [1.538, 2.664, 0.307], [3.077, 5.329, 0.307], [-4.615, 2.664, 2.2], [-3.077, 5.329, 2.2], [-1.538, 2.664, 2.2], [0.0, 5.329, 2.2], [0.0, 0.0, 2.2], [1.538, 2.664, 2.2], [3.077, 5.329, 2.2], [0.0, 1.776, 2.831], [1.538, 4.441, 2.831], [-4.615, 4.441, 2.831], [4.615, 4.441, 2.831], [-3.077, 1.776, 2.831], [-1.538, 4.441, 2.831], [0.0, 7.105, 2.831], [-0.008, 1.774, 4.713], [1.543, 4.44, 4.724], [-4.614, 4.447, 4.712], [4.607, 4.444, 4.726], [-3.075, 1.768, 4.724], [-1.534, 4.437, 4.708], [0.004, 7.099, 4.712], [-6.155, 3.552, 5.316], [3.074, 3.548, 5.376], [-3.074, 3.553, 5.33], [-1.542, 6.214, 5.334], [-1.535, 0.888, 5.381], [0.003, 3.548, 5.344], [1.537, 6.214, 5.366], [-6.151, 3.548, 7.176], [-1.54, 6.209, 7.204], [-3.075, 3.554, 7.198], [0.001, 3.547, 7.224], [1.558, 6.209, 7.272], [-1.546, 0.871, 7.296], [3.059, 3.574, 7.288], [-4.609, 2.684, 7.814], [-1.501, 7.964, 7.854], [-0.012, 5.325, 7.843], [-1.544, 2.682, 7.863], [-3.087, 5.324, 7.853], [1.516, 2.643, 7.875], [3.075, 5.329, 7.915], [-4.756, 2.988, 9.66], [-7.313, 2.533, 9.734], [-2.833, 5.176, 9.723], [-1.53, 3.06, 9.728], [-0.312, 5.178, 9.709], [1.45, 2.262, 9.752], [3.124, 5.458, 10.126], [-0.703, 1.414, 11.176], [0.772, 6.627, 11.212], [3.163, 2.916, 11.418], [-3.25, 3.05, 11.972], [0.596, 3.774, 11.999], [-1.998, 6.669, 12.048], [3.079, 5.151, 12.861], [-6.108, 3.613, 13.041], [-1.528, 4.449, 13.606], [-1.03, 1.647, 13.95], [0.634, 6.325, 13.974], [-4.193, 5.343, 14.114], [-3.564, 2.695, 15.001], [-2.059, 7.075, 15.009], [0.981, 3.564, 14.985], [3.067, 5.324, 15.898], [-1.538, 4.447, 16.124], [-6.174, 3.561, 15.884], [-4.172, 5.364, 16.934], [-1.038, 1.72, 16.73], [0.556, 6.259, 16.741], [-3.619, 2.669, 17.83], [-2.073, 7.141, 17.843], [1.003, 3.545, 17.841], [3.054, 5.237, 18.77], [-1.71, 4.515, 18.898], [-6.093, 3.632, 18.786]]}, "structure_relaxed_in_r2scan": {"lattice_angstrom": [[6.153, 5.329, 0.0], [-7.692, 2.664, 0.0], [-4.116, -1.788, 34.363]], "species": ["Sc", "Sc", "Sc", "Pd", "Pd", "Pd", "Sc", "Sc", "Sc", "C", "Pd", "Pd", "Si", "Si", "Si", "Si", "Si", "Si", "Si", "C", "C", "C", "C", "C", "C", "C", "Si", "Si", "Si", "Si", "Si", "Si", "Si", "C", "C", "C", "C", "C", "C", "C", "Si", "Si", "Si", "Si", "Si", "Si", "Si", "C", "C", "C", "C", "C", "C", "C", "Si", "Si", "Si", "Si", "Si", "Si", "Si", "C", "C", "C", "C", "C", "C", "C", "Si", "Si", "Si", "Si", "Si", "Si", "Si", "C", "C", "C", "C", "C", "C", "C", "Si", "Si", "Si", "Si", "Si", "Si", "Si", "C", "C", "C", "C", "C", "C", "C", "Si", "Si", "Si", "Si", "Si", "Si", "Si", "C", "C", "C", "C", "C", "C", "C", "Si", "Si", "Si", "Si", "Si", "Si", "Si", "C", "C", "C", "C", "C", "C", "C", "Si", "Si", "Si", "Si", "Si", "Si", "Sc", "Pd", "Pd", "Si", "Sc", "Sc", "Sc", "Pd", "Pd", "Pd", "Sc", "Sc", "Sc", "Pd", "Pd", "Pd", "Sc", "Sc", "Sc", "Pd", "Pd", "Pd", "Sc", "Sc", "Sc", "Pd", "Pd", "Pd"], "cartesian_positions_angstrom": [[-1.532, 2.666, -14.813], [3.076, 3.561, -14.761], [-0.02, 7.118, -14.672], [0.583, 4.048, -13.782], [4.778, 5.467, -13.804], [-3.816, 3.8, -13.799], [1.24, 1.35, -12.685], [-1.792, 5.75, -12.675], [2.07, 6.238, -12.667], [0.0, 7.11, -12.442], [-1.54, 2.664, -12.286], [3.081, 3.554, -12.209], [0.0, 7.107, -10.574], [4.551, 4.45, -10.392], [1.562, 4.374, -10.394], [-4.571, 4.49, -10.398], [-1.514, 4.338, -10.385], [-0.097, 1.81, -10.382], [-2.992, 1.844, -10.38], [-6.16, 3.559, -9.882], [1.552, 6.219, -9.889], [-1.538, 6.205, -9.883], [-3.088, 3.575, -9.692], [0.028, 3.552, -9.688], [-1.548, 0.861, -9.689], [3.077, 3.55, -9.634], [-6.156, 3.556, -7.932], [1.546, 6.218, -7.933], [-1.538, 6.211, -7.933], [-3.08, 3.562, -7.839], [-1.542, 0.876, -7.838], [0.013, 3.552, -7.838], [3.078, 3.551, -7.804], [-1.525, 7.982, -7.271], [0.005, 5.343, -7.273], [-4.628, 2.659, -7.273], [1.54, 2.644, -7.226], [-3.059, 5.337, -7.228], [3.062, 5.337, -7.228], [-1.537, 2.663, -7.228], [-4.623, 2.661, -5.366], [-3.065, 5.333, -5.345], [-1.537, 2.664, -5.346], [0.003, 5.338, -5.366], [0.008, -0.007, -5.365], [1.538, 2.652, -5.344], [3.068, 5.336, -5.345], [-6.154, 3.546, -4.716], [3.078, 3.552, -4.718], [-3.081, 3.551, -4.721], [-1.531, 6.218, -4.717], [-1.534, 0.884, -4.721], [0.003, 3.557, -4.721], [1.535, 6.222, -4.717], [-6.153, 3.553, -2.831], [3.077, 3.553, -2.831], [-3.077, 3.553, -2.831], [-1.538, 6.217, -2.831], [-1.538, 0.888, -2.831], [0.0, 3.553, -2.831], [1.538, 6.217, -2.831], [0.0, 1.776, -2.204], [1.538, 4.441, -2.204], [-4.615, 4.441, -2.204], [4.615, 4.441, -2.204], [-3.077, 1.776, -2.204], [-1.538, 4.441, -2.204], [0.0, 7.105, -2.204], [0.0, 1.776, -0.317], [1.538, 4.441, -0.317], [-4.615, 4.441, -0.317], [4.615, 4.441, -0.317], [-3.077, 1.776, -0.317], [-1.538, 4.441, -0.317], [0.0, 7.105, -0.317], [-4.615, 2.664, 0.307], [-3.077, 5.329, 0.307], [-1.538, 2.664, 0.307], [0.0, 5.329, 0.307], [0.0, 0.0, 0.307], [1.538, 2.664, 0.307], [3.077, 5.329, 0.307], [-4.615, 2.664, 2.2], [-3.077, 5.329, 2.2], [-1.538, 2.664, 2.2], [0.0, 5.329, 2.2], [0.0, 0.0, 2.2], [1.538, 2.664, 2.2], [3.077, 5.329, 2.2], [0.0, 1.776, 2.831], [1.538, 4.441, 2.831], [-4.615, 4.441, 2.831], [4.615, 4.441, 2.831], [-3.077, 1.776, 2.831], [-1.538, 4.441, 2.831], [0.0, 7.105, 2.831], [-0.007, 1.776, 4.717], [1.545, 4.445, 4.73], [-4.613, 4.453, 4.717], [4.607, 4.447, 4.733], [-3.075, 1.772, 4.731], [-1.536, 4.442, 4.712], [0.005, 7.103, 4.717], [-6.154, 3.558, 5.311], [3.074, 3.552, 5.377], [-3.074, 3.557, 5.329], [-1.541, 6.219, 5.331], [-1.533, 0.893, 5.379], [0.003, 3.554, 5.336], [1.537, 6.22, 5.368], [-6.15, 3.561, 7.175], [-1.533, 6.222, 7.208], [-3.074, 3.566, 7.204], [-0.001, 3.558, 7.218], [1.562, 6.218, 7.286], [-1.548, 0.88, 7.306], [3.065, 3.585, 7.303], [-4.612, 2.705, 7.823], [-1.497, 7.982, 7.849], [-0.012, 5.329, 7.844], [-1.542, 2.696, 7.862], [-3.071, 5.333, 7.856], [1.514, 2.656, 7.868], [3.077, 5.339, 7.918], [-4.79, 2.968, 9.678], [-7.319, 2.623, 9.728], [-2.777, 5.198, 9.722], [-1.553, 3.051, 9.735], [-0.253, 5.137, 9.711], [1.378, 2.287, 9.742], [3.093, 5.444, 10.161], [-0.782, 1.417, 11.2], [0.709, 6.638, 11.209], [3.148, 2.798, 11.371], [-3.257, 2.994, 11.995], [0.602, 3.748, 11.99], [-2.003, 6.686, 12.019], [3.084, 5.114, 12.864], [-6.149, 3.619, 13.02], [-1.537, 4.428, 13.571], [-1.053, 1.642, 13.982], [0.626, 6.292, 13.983], [-4.159, 5.318, 14.098], [-3.569, 2.682, 14.998], [-2.039, 7.06, 14.977], [1.009, 3.555, 14.909], [3.058, 5.314, 15.905], [-1.522, 4.418, 16.101], [-6.174, 3.559, 15.854], [-4.151, 5.337, 16.891], [-1.029, 1.676, 16.751], [0.548, 6.242, 16.733], [-3.615, 2.666, 17.82], [-2.056, 7.121, 17.804], [1.014, 3.54, 17.794], [3.077, 5.229, 18.774], [-1.682, 4.51, 18.882], [-6.095, 3.645, 18.793]]}}], "notes_on_the_results": {"notes": ["the search could add or remove atoms at the chemical potentials given, as if from a reservoir, and the interface energy includes what that gained; had the two crystals been their only source, with pure elements left over, the same cells would give 1.89 J/m², or less if those elements reacted in turn"]}, "run_times": ["structure search with the learned potential PET-MAD, 2 runs (158 to 207 atoms): 768 to 862 s each on 16 vCPUs (AMD EPYC).", "r²SCAN relaxation in our DFT code, 2 runs (158 to 207 atoms): 80 to 170 s each on 16 vCPUs (AMD EPYC).", "r²SCAN single point in our DFT code (207 atoms): 1,862 s on 16 vCPUs (Intel Xeon).", "r²SCAN single point in our DFT code (158 atoms): 268 s on 16 vCPUs (Intel Xeon)."]}